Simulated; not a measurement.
{"formula": "Li2PbSiSe2S2", "space_group": "C2", "property": "relaxed structure and formation energy", "method": {"name": "r²SCAN", "program": "dft", "known_error": "On compounds other than oxides and halides in our tests, it missed measured formation enthalpies by 0.06 eV per atom and volumes by 1.6% on average. Its competing phases and elements may have used any of our builds. Put on one zero, their energies agreed within 0.13 meV per atom in nine of ten, but about one magnetic run in fifty ended in another state."}, "notes": ["The values with spin–orbit coupling rest on a further run, with no atom moved. All the others leave it out. In our tests on four compounds of Pb, formation energies lay 0.12 eV per atom below measured enthalpies on average without the coupling, and 0.03 below with it.", "The hull is built from a list of measured and predicted phases of these elements, in the same method. Most of those were relaxed by a learned potential and then loosely by DFT, which in a few left the potential's cell as it was.", "Without spin–orbit coupling, which lowers free atoms of Tl, Pb, Bi and Po, the cohesive energy is too high.", "Our list of phases has no other structure of this formula, so none was compared.", "The gap in r²SCAN is typically 20 to 30% too narrow, by our tests.", "With spin–orbit coupling a gap in r²SCAN is usually too narrow, so it needn't be nearer the real one than the gap without."], "values": {"formation_energy_eV_per_atom": -1.011, "energy_above_hull_meV_per_atom": 21, "cohesive_energy_eV_per_atom": 3.71, "band_gap_eV": 2.26, "gap_is_direct": false, "least_direct_gap_eV": 2.34, "density_g_per_cm3": 4.42, "volume_Å3_per_atom": 22.13, "magnetic_order": "none", "formation_energy_with_spin_orbit_eV_per_atom": -0.979, "band_gap_with_spin_orbit_eV": 1.45, "least_direct_gap_with_spin_orbit_eV": 1.56, "dimensions_of_bonding": 3, "is_polar": true, "nearest_neighbours_Å": {"Si–S": 2.13, "Si–Se": 2.28, "Li–S": 2.44, "Pb–S": 2.98}, "neighbours": {"Li": "2 S at 2.44 and 2.45 Å and 2 Se at 2.59 and 2.60 Å [LiS₂Se₂, with angles of 91 to 145°]", "Pb": "4 S (2 at 2.98 and 2 at 3.49 Å) and 4 Se (2 at 3.18 and 2 at 3.29 Å)", "Si": "2 S at 2.13 Å and 2 Se at 2.28 Å [SiS₂Se₂ tetrahedron]", "Se": "1 Si at 2.28 Å, 2 Li at 2.59 and 2.60 Å and 2 Pb at 3.18 and 3.29 Å", "S": "1 Si at 2.13 Å, 2 Li at 2.44 and 2.45 Å and 2 Pb at 2.98 and 3.49 Å"}, "shortest_distances_of_other_pairs_Å": {"Li–Pb": 3.74, "Li–Si": 3.74}, "lowest_mixture_of_other_formulas": [{"formula": "Li4SiS4", "space_group": "P-42_1c", "share_of_atoms": 0.562, "formation_energy_eV_per_atom": -1.344, "structure_is_by_analogy": true}, {"formula": "Pb2SiSe4", "space_group": "P2_1/c", "share_of_atoms": 0.438, "formation_energy_eV_per_atom": -0.631, "structure_is_from": "the Materials Project"}], "energy_above_that_mixture_meV_per_atom": 21}, "structure": {"cell": {"a": 10.319, "b": 6.629, "c": 6.603, "beta": 128.38}, "sites": [["Li", "4c", 0.2506, 0, 0.2668], ["Pb", "2a", 0, 0.474, 0], ["Si", "2b", 0, 0.0209, 0.5], ["Se", "4c", 0.16, 0.8164, 0.8514], ["S", "4c", 0.1504, 0.2028, 0.4545]], "relaxed_in": "r²SCAN", "before_relaxation": {"source": "a calculated one from the Open Quantum Materials Database", "space_group": "C2", "cell": {"a": 10.256, "b": 6.652, "c": 6.657, "beta": 129.12}, "sites": [["Li", "4c", 0.2497, 0, 0.2657], ["Pb", "2a", 0, 0.497, 0], ["Si", "2b", 0, 0.0175, 0.5], ["Se", "4c", 0.1607, 0.8109, 0.8563], ["S", "4c", 0.1594, 0.1976, 0.4692]]}}, "notes_on_the_results": {"notes": ["DFT reaches this structure both by itself and after a learned potential has taken the relaxation's first steps. No distortion of lower symmetry was looked for, except any that an order of spins or orbitals brings, so the crystal may be unstable against one.", "Through its 2 Se and 2 S, Li shares edges with 4 Pb, and corners with 4 Li (Li–S/Se–Li 135 to 137°) and 4 Si. Through its 4 Se and 4 S, Pb shares edges with 8 Li and 2 Si, and corners with 8 Pb and 4 Si. Through its 2 Se and 2 S, Si shares edges with 2 Pb, and corners with 8 Li and 4 Pb.", "The formation energy is relative to bcc Li, fcc Pb, diamond Si, trigonal Se and orthorhombic S₈.", "No moments survive from a start with parallel spins.", "The band gap is indirect, from the zone-boundary point k = (1, 0, −0.5) to a point near k = (0.56, 0, −0.71). The least direct gap lies at a point near k = (0.54, 0, −0.7). Here k is in the reciprocal axes of the conventional cell."]}, "run_times": {"relaxation_and_ground_state": ["The learned potential PET-MAD, first guess at the structure, which DFT may not use (8 atoms): 19 s on 4 vCPUs (AMD EPYC).", "r²SCAN single point, 3 runs (8 atoms): from 9 s (36 k-points) to 19 s (60 k-points, spin-polarised) on 4 vCPUs (Intel Xeon), summing to 47 s.", "r²SCAN relaxation, 3 runs (8 atoms): from 15 s (36 k-points, 5 steps) to 28 s (60 k-points, 7 steps) on 4 vCPUs (Intel Xeon), summing to 61 s.", "r²SCAN relaxation (8 atoms, 6×6×6 k-mesh, 6 steps): 17 s on 16 vCPUs (Intel Xeon).", "r²SCAN single point with band energies, 5 runs (8 atoms, 60 k-points): from 18 s (bands at 45 k-points) to 32 s (bands at 107 k-points) on 4 vCPUs (Intel Xeon), summing to 1.9 min.", "r²SCAN+SOC single point with band energies (8 atoms, 36 k-points, bands at 12 k-points): 29 s on 4 vCPUs (Intel Xeon).", "r²SCAN+SOC single point with band energies (8 atoms, 36 k-points, with a search for the band edges over many further k-points): 23 s on 16 vCPUs (Intel Xeon).", "Together these used 29 vCPU-minutes."]}}